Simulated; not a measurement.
{"formula": "Ba2CePaSb4", "space_group": "P2/m", "property": "effective masses", "method": {"name": "r²SCAN+rVV10 without spin–orbit coupling or phonons, as the bare bands' conductivity masses, averaged over each edge's carriers at 300 K", "program": "The DFT code and BoltzTraP2 26.3.1", "known_error": "Our tests don't cover masses that fail their checks, or that are from a gap under 0.1 eV."}, "notes": ["Carrier masses, by BoltzTraP2 on the DFT code's bands in r²SCAN+rVV10 without spin–orbit coupling, whose gap is 0.10 eV. They are averaged over the carriers in all of a band edge's valleys at 300 K, with one relaxation time. The figures in these notes are only a guide, and aren't given as values.", "Values are capped at 50 mₑ. A heavier mass is only rough, and the interpolation's noise can make it far too light.", "In reality an actinide's 5f bands are much changed by spin–orbit coupling and by correlation, which are left out, so the figures for any edge that is made of them are only a rough guide.", "The remaining notes are on the crystal's structure and ground state.", "Few compounds of Pa have been made, so a missing competing phase is likelier than usual.", "r²SCAN leaves the 4f electron of trivalent Ce at the Fermi level, which can make an insulator a metal. A partly filled 4f shell has several states in r²SCAN, and a calculation can end in one that is up to 0.1 eV per atom above the lowest.", "The ground state's two gaps alone don't show whether spin–orbit coupling has inverted the bands.", "r²SCAN+rVV10 can choose the wrong magnetic order, or give one to a crystal that really has none."], "caution": "Some of these results are doubtful; see the notes after them.", "values": {"electron_mass_mₑ": null, "hole_mass_mₑ": null}, "structure": {"cell": {"a": 8.028, "b": 4.65, "c": 8.313, "beta": 108.75}, "sites": [["Ba", "1a", 0, 0, 0], ["Ba", "1e", 0.5, 0.5, 0], ["Ce", "1f", 0, 0.5, 0.5], ["Pa", "1g", 0.5, 0, 0.5], ["Sb", "2m", 0.2527, 0, 0.7141], ["Sb", "2n", 0.2756, 0.5, 0.2906]], "relaxed_in": "r²SCAN+rVV10", "starting_structure": "a calculated one from the Alexandria database"}, "ground_state": {"method": "r²SCAN+rVV10", "program": "dft", "energy_above_hull_meV_per_atom": 3, "magnetic_order": "antiferromagnetic", "kind_of_order_is_decided_in_this_method": false}, "notes_on_the_results": {"notes": ["Electrons: 0.36 mₑ at 2° from [101], 0.38 along b and 1.24 at 5° from [10−1], with a harmonic mean of 0.48. Their density-of-states mass, with all bands and valleys, is 0.59 mₑ. At the edge's own wavevector, the next band of its spin lies 0.33 eV higher. Among the states within 0.1 eV of the edge, that vertical distance falls to about 0.03 eV.", "Holes: 130 mₑ along c, 660 along b and 690 normal to the bc plane, with a harmonic mean of 280. Their density-of-states mass, with all bands and valleys, is 19.2 mₑ. At the edge's own wavevector, the next band of its spin lies 0.32 eV lower. Among the states within 0.1 eV of the edge, that vertical distance falls to about 0.23 eV.", "The magnetic cell is twice as large as the crystal's primitive cell. That folds the bands, so the next band can be the same one, brought from another wavevector.", "With a gap under 0.1 eV the masses are unsure, since a slight error in the levels could close it, or change a light mass greatly.", "The remaining notes are on the crystal's structure and ground state.", "The magnetic order is undecided, since the lowest states are too close to rank with confidence.", "In our tests on intermetallic compounds and pnictides of trivalent Ce, HSE06 closed so narrow a gap in about half, and widened it in most others. So the gap in r²SCAN+rVV10 can be too wide as well as too narrow, and the crystal may be a metal."]}, "run_times": {"this_property": ["r²SCAN+rVV10 single point with band energies, 6 runs (16 atoms, 160 k-points, spin-polarised): from 2.1 min (bands at 39 k-points) to 14 min (bands at 221 k-points) on 16 vCPUs, summing to 45 min.", "BoltzTraP2, band interpolation and Boltzmann transport (16 atoms, 24 bands, 382 irreducible k-points): 12 s on 4 vCPUs (Intel Xeon).", "Together these used 12 vCPU-hours."]}}